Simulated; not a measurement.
{"title": "Dissociative adsorption, on bare Rh(111): MoCl₅ dissociates at its bond to Cl", "sort": "dissociative adsorption", "process": "Steps of this sort occur in chemical vapour and atomic layer deposition. These molecules and this surface are one of many combinations that were calculated for comparison, and need not be a working process.", "equation": "MoCl₅ → MoCl₄* + Cl*", "notation": "A star marks what is bound to the surface.", "surface": "bare Rh(111)", "molecules": ["MoCl₅, molybdenum pentachloride"], "series": [{"series": "on several surfaces: MoCl₅ dissociates at its bond to Cl", "what_changes": "the surface", "here": "bare Rh(111)"}, {"series": "on bare Rh(111): MCl₅ dissociates at its bond to Cl", "what_changes": "the central atom M", "here": "Mo"}, {"series": "on bare Rh(111): a precursor of Mo dissociates at its bond to Cl", "what_changes": "the rest of the precursor", "here": "MoCl₅"}, {"series": "on bare Rh(111): MoCl₅ loses one Cl after another, the first as it arrives from the gas", "what_changes": "the number of ligands already lost", "here": 0}], "method": {"slab": "The slab was cut from the bulk crystal, with 4 atomic layers. The lowest 2 are held at the bulk's places. The cell has r²SCAN+rVV10's own lattice constants. For this record DFT relaxed all but the 32 held atoms of the slab's 64 (Rh₆₄), in a periodic cell of 10.71 by 10.71 Å at 120° (0.99 nm²) that is 25 Å high.", "dft": "Plane-wave PAW DFT in our DFT code, with a cutoff of 510 eV (around which the plane waves fade out), a 3×3 mesh of k-points centred on Γ, Gaussian smearing of 0.2 eV and a dipole correction. Each gas is one molecule in a box, at the same cutoff. Structures were converged on r²SCAN+rVV10's own forces, to 0.03 eV/Å unless a doubt says otherwise, by our optimiser, in which a learned potential only chooses the next point. Each energy is then a single point with a search for lower electronic states, magnetic ones included. That search keeps the metal's magnetic order. The values in rev-vdW-DF2 and RPBE are such single points on r²SCAN+rVV10's structures, and not those methods' own minima or saddles. RPBE has no dispersion term, so can put a state that dispersion binds, as it does a large adsorbed molecule, far too high.", "search": "Paths were searched with the potential PET-MAD (PET-MAD-S 1.6, learned from r²SCAN without spin), with D3(BJ) added. From 6 choices of reacting atoms it relaxed 224 poses with the bonds half made, tried to climb from 32 of them to saddles, and drove the bonds from 20 other starts, and found 40 paths, repeats included. The choices were of these sorts: over one Rh atom; with the molecule's Mo brought to a Rh atom bonded to nine Rh, and its Cl to a Rh atom bonded to nine Rh; with only the ligand brought to a Rh atom bonded to nine Rh. A second learned potential made 190 further searches for saddles and relaxed 200 poses of the adsorbed gas. 11 of the lowest paths were then tried in DFT. The record gives one that runs downhill from the gas if there is one, and otherwise the lowest, preferring those without side reactions. Each saddle has a negative curvature in DFT, and was followed down on both sides. A lower path, or another reaction altogether, may exist. Any barrier between the gas and the path's start wasn't searched for in DFT.", "zero_point_terms": "They are harmonic, from the vibrations of 7 atoms at and around the reacting bonds, with all the others held. Each is for r²SCAN+rVV10's own states, and needn't suit a method whose value is between others.", "warnings": "The optimiser's points go through the program's interface for dynamics, which can warn of a trajectory's energy whenever the search jumps to an unrelated structure. A real change of electronic state at a given structure shows against its single point, and is then listed as a doubt."}, "known_errors": ["This sort of step missed our check against measurements. Against 10 barriers from the gas to the dissociation of H₂, CH₄ and NH₃ on elemental metals, derived from experiments, r²SCAN+rVV10 was off by 0.34 eV on average (55% of their mean size), and too low in 9. Of 24 differences over 0.3 eV between those cases, r²SCAN+rVV10 had the right sign in 24, and was off by 0.26 eV (35%) on average. Most of the references are for a rigid face, where ours relaxes. That of H₂ on Ru is on the way in from the gas, where ours is a later saddle. No precursor was checked.", "In 97 random steps of this kind, searched with one potential, a second search with twice the tries found a path more than 0.1 eV lower, or one with no barrier, in 16, where barriers averaged 0.9 eV. Three slower ones hadn't ended, and neither search can find a mechanism that wasn't among its routes.", "On our structures, mostly of non-metals, VASP's single points repeated 133 of r²SCAN+rVV10's barriers to 0.008 eV on average (1% of their mean size), and 159 reaction energies to 0.012 eV (1%). A finer k-mesh moved such values by under 0.01 eV on average (under 1%), and by 0.17 eV at most.", "Energies are electronic ones, extrapolated to no smearing, with no zero-point, thermal or entropy terms and no spin–orbit coupling. They hold for this slab and coverage, and the slab's size wasn't varied for this case."], "doubts": ["Some of these results are doubtful; see the notes after them."], "reacting_bonds": {"site_and_mechanism": "over one Rh atom", "bonds_to_break": ["Mo65–Cl67"], "pairs_that_the_search_drew_together": ["Mo65–Rh55", "Cl67–Rh55"]}, "outcome": "One saddle was found on the path.", "values": [{"quantity": "barrier", "definition": "The energy of the saddle less that of intermediate 1.", "eV": {"r²SCAN+rVV10": 0.16, "rev-vdW-DF2": 0.15, "RPBE": 0.12}, "agreement": "The slab's 2 methods with dispersion span 0.01 eV, or 6% of r²SCAN+rVV10's value.", "zero_point_term_to_add_eV": {"r²SCAN+rVV10": -0.01}}, {"quantity": "saddle's energy from the gas", "definition": "The energy of the saddle less that of the reactants apart. It's negative where the saddle lies below the gas's level.", "eV": {"r²SCAN+rVV10": -4.93, "rev-vdW-DF2": -4.17, "RPBE": -1.95}, "agreement": "The slab's 2 methods with dispersion agree on the sign, and span 0.76 eV, or 15% of r²SCAN+rVV10's value. RPBE, without dispersion, has the same sign as r²SCAN+rVV10.", "zero_point_term_to_add_eV": {"r²SCAN+rVV10": 0.01}}, {"quantity": "reverse barrier", "definition": "The energy of the saddle less that of the path's end.", "eV": {"r²SCAN+rVV10": 0.34, "rev-vdW-DF2": 0.35, "RPBE": 0.3}, "agreement": "The slab's 2 methods with dispersion span 0.01 eV, or 3% of r²SCAN+rVV10's value.", "zero_point_term_to_add_eV": {"r²SCAN+rVV10": -0.01}}, {"quantity": "adsorption energy", "definition": "The energy of intermediate 1 less that of the reactants apart. It's negative where the gas binds, before it reacts. Only places near the reacting sites were searched.", "eV": {"r²SCAN+rVV10": -5.09, "rev-vdW-DF2": -4.32, "RPBE": -2.07}, "agreement": "The slab's 2 methods with dispersion agree on the sign, and span 0.77 eV, or 15% of r²SCAN+rVV10's value. RPBE, without dispersion, has the same sign as r²SCAN+rVV10.", "zero_point_term_to_add_eV": {"r²SCAN+rVV10": 0.02}}, {"quantity": "reaction energy", "definition": "The energy of the path's end less that of the reactants apart. It's negative where the step releases energy. The product is the minimum in which this path ends, and may not be the lowest.", "eV": {"r²SCAN+rVV10": -5.28, "rev-vdW-DF2": -4.53, "RPBE": -2.25}, "agreement": "The slab's 2 methods with dispersion agree on the sign, and span 0.75 eV, or 14% of r²SCAN+rVV10's value. RPBE, without dispersion, has the same sign as r²SCAN+rVV10.", "zero_point_term_to_add_eV": {"r²SCAN+rVV10": 0.01}}, {"quantity": "reaction energy to the lowest product found", "definition": "The same equation's energy, to the lowest product of a separate search over sites and conformers, which a learned potential proposed and DFT relaxed. No path to that product was calculated. This case's series take this value. Its route or site, before it relaxed: over one Rh atom. In it Mo65 is bonded to Rh59, Cl68, Cl70, Cl69, Cl67, Rh60 and Rh64; Cl66 is bonded to Rh51, Rh52 and Rh56. It's the lower of the two in r²SCAN+rVV10, but in RPBE the product of the plain reaction energy lies lower.", "eV": {"r²SCAN+rVV10": -5.44, "rev-vdW-DF2": -4.58, "RPBE": -2.07}, "agreement": "The slab's 2 methods with dispersion agree on the sign, and span 0.86 eV, or 16% of r²SCAN+rVV10's value. RPBE, without dispersion, has the same sign as r²SCAN+rVV10."}], "rate_constants": {"about": "log₁₀ of rates in s⁻¹ over one saddle at one site, by harmonic transition-state theory. Each takes its method's energies, and r²SCAN+rVV10's quantum vibrations of the atoms that the zero-point terms cover, with those under 50 cm⁻¹ raised to that. The spread is that of the methods with dispersion. It isn't the whole error, since tunnelling, other paths, anharmonic motion and the other atoms' entropy are left out. None is given where a barrier is too low for the theory, or from a molecule that the method binds by under 3kT. They haven't been checked against measurements, and aren't rates of growth or etching.", "tables": [{"of": "From intermediate 1 over the saddle. The molecule can desorb instead, so this doesn't rank gases by how readily they react.", "rates": [{"celsius": 100, "log10_per_second": {"r²SCAN+rVV10": 10.6, "rev-vdW-DF2": 10.7, "RPBE": 11.1}, "spread_in_decades": 0.1}, {"celsius": 200, "log10_per_second": {"r²SCAN+rVV10": 11.1, "rev-vdW-DF2": 11.1, "RPBE": 11.5}, "spread_in_decades": 0.0}, {"celsius": 300, "log10_per_second": {"r²SCAN+rVV10": 11.4, "rev-vdW-DF2": 11.4, "RPBE": 11.7}, "spread_in_decades": 0.0}, {"celsius": 400, "log10_per_second": {"r²SCAN+rVV10": 11.6, "rev-vdW-DF2": 11.6, "RPBE": 11.9}, "spread_in_decades": 0.0}]}, {"of": "Backwards from the path's end over the saddle.", "rates": [{"celsius": 100, "log10_per_second": {"r²SCAN+rVV10": 7.9, "rev-vdW-DF2": 7.7, "RPBE": 8.4}, "spread_in_decades": 0.2}, {"celsius": 200, "log10_per_second": {"r²SCAN+rVV10": 8.9, "rev-vdW-DF2": 8.8, "RPBE": 9.3}, "spread_in_decades": 0.1}, {"celsius": 300, "log10_per_second": {"r²SCAN+rVV10": 9.5, "rev-vdW-DF2": 9.4, "RPBE": 9.8}, "spread_in_decades": 0.1}, {"celsius": 400, "log10_per_second": {"r²SCAN+rVV10": 10.0, "rev-vdW-DF2": 9.9, "RPBE": 10.2}, "spread_in_decades": 0.1}]}]}, "notes": ["Where two minima follow each other on the path, the saddle between them wasn't located. They can differ in conformation or in bonding.", "In the potential, 1 of the 40 paths that were found reached the product with no saddle.", "In rev-vdW-DF2 the atoms' moments differ much from r²SCAN+rVV10's in the surface before the step, intermediate 1, the saddle and the path's end.", "In RPBE the atoms' moments differ much from r²SCAN+rVV10's in the surface before the step, intermediate 1, the saddle and the path's end."], "states": {"about": "All of these are r²SCAN+rVV10's, unless a key names another method. An atom's number is its place in the cell, and a bonded neighbour is any atom within about 1.3 times the sum of the covalent radii, which at a saddle can be a mere contact. Energies count from the surface before the step, with any arriving gas far away. An imaginary wavenumber is from DFT's curvature along a direction that the optimiser's model gave, so its size is a lower limit. Atoms' moments are Hirshfeld's. Where a molecule has no bound empty level, its LUMO is a state of its box. A d band's centre is taken from 10 eV below the Fermi level to 5 eV above. The dipole is the whole cell's, and is positive where its positive end is on top.", "in_order": [{"state": "the surface before the step", "is": "a minimum", "bonded_neighbours_Å": {"Rh55": "9 Rh at 2.66 to 2.68"}, "bader_charges_e": {"Rh55": -0.05}, "moments_muB": {"cell": 0.5, "Rh55": -0.46}, "work_function_eV": 5.22, "d_band_centres_from_the_fermi_level_eV": {"Rh55": -1.95}, "cell's_moment_by_method_muB": {"r²SCAN+rVV10": 0.5, "rev-vdW-DF2": 0.0, "RPBE": 0.0}, "dipole_e_Å": 0.01}, {"state": "the arriving gas", "is": "a molecule of MoCl₅", "lengths_Å": {"Mo65–Cl67": 2.31}, "bonded_neighbours_Å": {"Mo65": "Cl70 2.22, Cl69 2.23, Cl66 2.24, Cl68 2.31, Cl67 2.31", "Cl67": "Mo65 2.31"}, "bader_charges_e": {"Mo65": 2.08, "Cl67": -0.46}, "moments_muB": {"molecule": 1.0, "Mo65": 0.79}, "homo_lumo_gap_eV": {"r²SCAN+rVV10": 0.49}}, {"state": "the path's start", "is": "a minimum", "energy_eV": -4.95, "lengths_Å": {"Mo65–Cl67": 2.49, "Mo65–Rh55": 3.68, "Cl67–Rh55": 2.35}, "other_bonds_since_the_reactants": "Rh57–Cl70, Rh58–Cl69, Rh59–Mo65, Rh59–Cl69, Rh60–Mo65, Rh60–Cl70, Rh61–Cl70, Rh63–Cl69 and 2 more formed"}, {"state": "intermediate 1", "is": "a minimum", "energy_eV": -5.09, "lengths_Å": {"Mo65–Cl67": 2.59, "Mo65–Rh55": 3.6, "Cl67–Rh55": 2.44}, "bonded_neighbours_Å": {"Rh55": "Cl67 2.44, 9 Rh at 2.62 to 2.74", "Mo65": "Cl66 2.33, Cl68 2.40, Cl70 2.40, Cl69 2.59, Cl67 2.59, Rh59 2.43, Rh64 2.83, Rh60 2.83", "Cl67": "Rh55 2.44, Rh54 2.52, Mo65 2.59"}, "bader_charges_e": {"Rh55": 0.08, "Mo65": 1.61, "Cl67": -0.46, "sum over the atoms from the gas": -0.72}, "moments_muB": {"cell": 3.36, "Rh55": -0.18, "Mo65": 1.17, "Cl67": 0.0}, "work_function_eV": 5.76, "dipole_e_Å": -0.3, "other_bonds_since_the_reactants": "Rh54–Cl67, Rh58–Cl69, Rh59–Mo65, Rh60–Mo65, Rh60–Cl70, Rh63–Cl69, Rh64–Mo65 and Rh64–Cl68 formed"}, {"state": "the saddle", "is": "a saddle", "energy_eV": -4.93, "lengths_Å": {"Mo65–Cl67": 3.23, "Mo65–Rh55": 3.62, "Cl67–Rh55": 2.41}, "imaginary_wavenumber_per_cm": 99, "bonded_neighbours_Å": {"Rh55": "Cl67 2.41, 9 Rh at 2.63 to 2.72", "Mo65": "Cl66 2.31, Cl68 2.36, Cl70 2.40, Cl69 2.58, Rh59 2.38, Rh64 2.78, Rh60 2.82", "Cl67": "Rh54 2.41, Rh55 2.41"}, "bader_charges_e": {"Rh55": 0.09, "Mo65": 1.58, "Cl67": -0.44, "sum over the atoms from the gas": -0.74}, "moments_muB": {"cell": 3.36, "Rh55": -0.17, "Mo65": 1.1, "Cl67": -0.02}, "work_function_eV": 5.64, "dipole_e_Å": -0.23, "other_bonds_since_the_reactants": "Rh54–Cl67, Rh58–Cl69, Rh59–Mo65, Rh60–Mo65, Rh60–Cl70, Rh63–Cl69, Rh64–Mo65 and Rh64–Cl68 formed"}, {"state": "the path's end", "is": "a minimum", "energy_eV": -5.28, "lengths_Å": {"Mo65–Cl67": 4.22, "Mo65–Rh55": 4.12, "Cl67–Rh55": 2.47}, "bonded_neighbours_Å": {"Rh55": "Cl67 2.47, 9 Rh at 2.66 to 2.70", "Mo65": "Cl66 2.29, Cl68 2.43, Cl69 2.43, Cl70 2.47, Rh59 2.31, Rh64 2.76, Rh63 2.85", "Cl67": "Rh50 2.38, Rh54 2.46, Rh55 2.47"}, "bader_charges_e": {"Rh55": 0.09, "Mo65": 1.55, "Cl67": -0.39, "sum over the atoms from the gas": -0.77}, "moments_muB": {"cell": 2.79, "Rh55": -0.22, "Mo65": 0.96, "Cl67": -0.03}, "work_function_eV": 5.52, "dipole_e_Å": -0.16, "other_bonds_since_the_reactants": "Rh50–Cl67, Rh54–Cl67, Rh59–Mo65, Rh60–Cl70, Rh63–Mo65, Rh63–Cl69, Rh64–Mo65 and Rh64–Cl68 formed"}]}, "structures": {"about": "Positions in Å of the reacting groups and the atoms that hold them, with the vacuum along +z. The slab is periodic in its plane, so two bonded atoms may be printed a cell apart. The minima and saddles are r²SCAN+rVV10's.", "the path's start": "Rh50 4.02 -0.77 12.49; Rh54 6.69 -0.79 12.48; Rh55 5.33 1.53 12.59; Rh57 5.33 6.19 12.50; Rh58 9.36 -0.80 12.50; Rh59 8.01 1.56 12.53; Rh60 6.69 3.84 12.53; Rh61 8.05 6.23 12.53; Rh63 10.76 1.53 12.53; Rh64 9.41 3.89 12.60; Mo65 7.96 3.03 14.68; Cl66 7.90 2.98 17.00; Cl67 5.81 1.79 14.87; Cl68 10.07 4.26 14.84; Cl69 9.38 0.97 14.61; Cl70 6.87 5.29 14.61", "the saddle": "Rh50 4.00 -0.78 12.50; Rh54 6.68 -0.79 12.53; Rh55 5.30 1.54 12.52; Rh57 5.35 6.19 12.49; Rh58 9.39 -0.77 12.55; Rh59 8.00 1.54 12.48; Rh60 6.67 3.89 12.65; Rh61 8.03 6.21 12.49; Rh63 10.77 1.54 12.52; Rh64 9.40 3.88 12.64; Mo65 8.08 2.49 14.65; Cl66 7.80 1.76 16.83; Cl67 5.76 0.24 14.51; Cl68 9.76 4.12 14.99; Cl69 9.90 0.66 14.60; Cl70 6.32 4.09 14.98", "the path's end": "Rh50 4.00 -0.78 12.53; Rh54 6.71 -0.78 12.54; Rh55 5.35 1.54 12.53; Rh57 5.34 6.19 12.49; Rh58 9.38 -0.81 12.49; Rh59 8.02 1.53 12.56; Rh60 6.67 3.89 12.57; Rh61 8.02 6.21 12.48; Rh63 10.75 1.53 12.61; Rh64 9.39 3.93 12.56; Mo65 8.84 2.17 14.63; Cl66 8.05 0.81 16.28; Cl67 5.27 -0.07 14.41; Cl68 10.01 4.29 14.85; Cl69 11.02 1.14 14.93; Cl70 6.80 3.54 14.92"}, "notes_on_the_results": {"doubts": ["In r²SCAN+rVV10 this slab is slightly lower with weak magnetic moments, which are probably an artefact of the functional."]}, "run_times": ["search for the step's paths with the learned potential PET-MAD and D3(BJ) (70 atoms): 1,371 s on 16 vCPUs (AMD EPYC).", "first guesses at the step's saddles with the learned potential PET-MAD and D3(BJ) (70 atoms): 568 s on 16 vCPUs (AMD EPYC).", "searches for saddles and their ends with a learned potential, and not DFT, 3 runs (70 atoms): 26 to 41 s each on one shared H100.", "turning groups about their bonds, with no energies: 2 s on 4 vCPUs (AMD EPYC).", "relaxations with a learned potential, and not DFT, 2 runs (70 atoms): 51 to 127 s each on one shared H100.", "checks of the proposed structures with the learned potential PET-MAD and D3(BJ), 2 runs (70 atoms): 17 to 143 s each on 8 vCPUs (AMD EPYC, Intel Xeon).", "r²SCAN+rVV10 relaxation in our DFT code, with the learned potential PET-MAD choosing the steps, 8 runs (64 to 70 atoms): 170 to 1,109 s each on 16 vCPUs (AMD EPYC, Intel Xeon).", "r²SCAN+rVV10 single point in our DFT code, with a search for lower electronic states, 12 runs (64 to 70 atoms): 342 to 2,194 s each on 16 vCPUs (AMD EPYC, Intel Xeon).", "r²SCAN+rVV10 relaxation of a molecule in our DFT code, with the learned potential PET-MAD choosing the steps (6 atoms): 71 s on 8 vCPUs (AMD EPYC).", "r²SCAN+rVV10 single point of a molecule in our DFT code, with a search for lower electronic states (6 atoms): 48 s on 8 vCPUs (AMD EPYC).", "r²SCAN+rVV10 search for saddles and their ends in our DFT code, with the learned potential PET-MAD choosing the steps (70 atoms): 17,102 s on 16 vCPUs (AMD EPYC).", "search for the lowest product with the learned potential PET-MAD and D3(BJ) (70 atoms): 204 s on 16 vCPUs (AMD EPYC).", "rev-vdW-DF2 single point in our DFT code, with a search for lower electronic states, 2 runs (64 to 70 atoms): 252 to 304 s each on 16 vCPUs (AMD EPYC).", "RPBE single point in our DFT code, with a search for lower electronic states, 2 runs (64 to 70 atoms): 212 to 229 s each on 16 vCPUs (AMD EPYC).", "rev-vdW-DF2 single point of a molecule in our DFT code, with a search for lower electronic states (6 atoms): 30 s on 8 vCPUs (AMD EPYC).", "RPBE single point of a molecule in our DFT code, with a search for lower electronic states (6 atoms): 20 s on 8 vCPUs (AMD EPYC).", "rev-vdW-DF2 single points on 3 structures in our DFT code, with a search for lower electronic states (70 atoms): 629 s on 16 vCPUs (AMD EPYC).", "RPBE single points on 3 structures in our DFT code, with a search for lower electronic states (70 atoms): 861 s on 16 vCPUs (Intel Xeon).", "r²SCAN+rVV10 force constants by finite differences in our DFT code, 4 runs (64 to 70 atoms): 913 to 6,354 s each on 16 vCPUs (AMD EPYC, Intel Xeon).", "r²SCAN+rVV10 force constants by finite differences in our DFT code (6 atoms): 450 s on 8 vCPUs (Intel Xeon)."]}